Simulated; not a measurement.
{"series": "CH3CH2OH* + I* → CH3CH2O* + HI*, on the clean faces of conductors", "what_changes": "the face", "about": "These values are gathered from the members' own records, and the series may have further members that aren't given here. A pair of members is compared in the methods that have both. The methods disagree on it if two put it in opposite orders, each by more than any stated margin, and it's otherwise too close to tell if one is within that margin. Signs are counted likewise. A percentage is null where the mean size is within the margin. Agreement between methods doesn't show that they're right.", "quantities": [{"quantity": "the reaction's energy, in eV", "methods_and_checks": ["Plane-wave PAW DFT. rev-vdW-DF2 made the structures and vibrations, from starts that learned potentials proposed, and r²SCAN+rVV10, optB88-vdW and RPBE are single points on those structures. optB88-vdW is close kin to rev-vdW-DF2, so their agreement shows little, and RPBE has no dispersion, so it binds large fragments too weakly. A star marks what is adsorbed. Each fragment is alone in its cell on a clean face, where a film that grows is crowded and rough. Energies are electronic, with no zero-point energy unless they say so. Against 9 binding energies of H, O and small molecules on Ru, Rh and Ir, derived from measurements, the mean absolute error was 0.33 eV (29% of the mean size) in rev-vdW-DF2, 0.49 (43%) in r²SCAN+rVV10, 0.33 (29%) in optB88-vdW and 0.29 (25%) in RPBE. In rev-vdW-DF2, all of them were too strong. RPBE's error is mostly that of NH₃ and two alkanes, which it binds too weakly or not at all. In rev-vdW-DF2, 7 differences between them of over 0.2 eV (0.61 on average) were 25% off, and 100% had the right sign. So rev-vdW-DF2 missed our pass mark (0.2 eV and 25%, with differences under 50% off and 85% right in sign). Trends between faces are barely tested. No measured case had a halogen, a precursor or a large ligand, or was on Mo or a compound."], "members": [{"member": "Cu(111)", "rev-vdW-DF2": 1.5, "r²SCAN+rVV10": 1.58, "optB88-vdW": 1.46, "RPBE": 1.63}, {"member": "Mo(110)", "rev-vdW-DF2": 0.84, "r²SCAN+rVV10": 0.94, "optB88-vdW": 0.81, "RPBE": 0.96}], "agreement": {"margin": 0.05, "all methods but RPBE": {"on_each_member's_sign": {"agree": 2, "disagree": 0}, "on_each_pair's_order": {"agree": 1, "disagree": 0}}, "all methods": {"on_each_member's_sign": {"agree": 2, "disagree": 0}, "on_each_pair's_order": {"agree": 1, "disagree": 0}}, "r²SCAN+rVV10 against rev-vdW-DF2": {"on_each_member's_sign": {"agree": 2, "disagree": 0}, "on_each_pair's_order": {"agree": 1, "disagree": 0}, "mean_difference": 0.09, "mean_absolute_difference_as_percent_of_the_mean_size": 7.7, "mean_absolute_difference_in_changes_between_members_as_percent_of_their_mean_size": 3.0}, "optB88-vdW against rev-vdW-DF2": {"on_each_member's_sign": {"agree": 2, "disagree": 0}, "on_each_pair's_order": {"agree": 1, "disagree": 0}, "mean_difference": -0.035, "mean_absolute_difference_as_percent_of_the_mean_size": 3.0, "mean_absolute_difference_in_changes_between_members_as_percent_of_their_mean_size": 1.5}, "RPBE against rev-vdW-DF2": {"on_each_member's_sign": {"agree": 2, "disagree": 0}, "on_each_pair's_order": {"agree": 1, "disagree": 0}, "mean_difference": 0.125, "mean_absolute_difference_as_percent_of_the_mean_size": 10.7, "mean_absolute_difference_in_changes_between_members_as_percent_of_their_mean_size": 1.5}}}, {"quantity": "the barrier, as the rise from the reactants to the highest of them, the top and the products, in eV", "methods_and_checks": ["Plane-wave PAW DFT. rev-vdW-DF2 made the structures and vibrations, from starts that learned potentials proposed, and r²SCAN+rVV10, optB88-vdW and RPBE are single points on those structures. optB88-vdW is close kin to rev-vdW-DF2, so their agreement shows little, and RPBE has no dispersion, so it binds large fragments too weakly. A star marks what is adsorbed. Each fragment is alone in its cell on a clean face, where a film that grows is crowded and rough. Energies are electronic, with no zero-point energy unless they say so. Against 15 barriers of small molecules on Ru, Rh, Ir and NiAl, derived from measurements (three are those of functionals that match molecular beams, one of them RPBE), the mean absolute error was 0.41 eV (46% of the mean size) in rev-vdW-DF2, 0.50 (55%) in r²SCAN+rVV10, 0.35 (39%) in optB88-vdW and 0.16 (18%) in RPBE. On average rev-vdW-DF2 put the 7 from the gas 0.56 eV (77%) too low, the 5 splittings on the surface 0.29 eV (31%) too low and the 3 recombinations 0.28 eV (22%) too high. In rev-vdW-DF2, 29 differences between them of over 0.2 eV (0.87 on average) were 58% off, and 86% had the right sign. So rev-vdW-DF2 missed our pass mark (0.2 eV and 25%, with differences under 50% off and 85% right in sign). RPBE met it. Trends between faces are barely tested. No measured case had a halogen, a precursor or a large ligand, or was on Mo or a silicide."], "members": [{"member": "Cu(111)", "note": "On the lowest proposed path DFT couldn't converge this step's saddle, so the barrier is only an estimate, which may be too high or too low.", "rev-vdW-DF2": 1.61, "r²SCAN+rVV10": 1.7, "optB88-vdW": 1.56, "RPBE": 1.81}, {"member": "Mo(110)", "rev-vdW-DF2": 1.21, "r²SCAN+rVV10": 1.34, "optB88-vdW": 1.19, "RPBE": 1.41}], "agreement": {"margin": 0.05, "all methods but RPBE": {"on_each_member's_sign": {"agree": 2, "disagree": 0}, "on_each_pair's_order": {"agree": 1, "disagree": 0}}, "all methods": {"on_each_member's_sign": {"agree": 2, "disagree": 0}, "on_each_pair's_order": {"agree": 1, "disagree": 0}}, "r²SCAN+rVV10 against rev-vdW-DF2": {"on_each_member's_sign": {"agree": 2, "disagree": 0}, "on_each_pair's_order": {"agree": 1, "disagree": 0}, "mean_difference": 0.11, "mean_absolute_difference_as_percent_of_the_mean_size": 7.8, "mean_absolute_difference_in_changes_between_members_as_percent_of_their_mean_size": 10.0}, "optB88-vdW against rev-vdW-DF2": {"on_each_member's_sign": {"agree": 2, "disagree": 0}, "on_each_pair's_order": {"agree": 1, "disagree": 0}, "mean_difference": -0.035, "mean_absolute_difference_as_percent_of_the_mean_size": 2.5, "mean_absolute_difference_in_changes_between_members_as_percent_of_their_mean_size": 7.5}, "RPBE against rev-vdW-DF2": {"on_each_member's_sign": {"agree": 2, "disagree": 0}, "on_each_pair's_order": {"agree": 1, "disagree": 0}, "mean_difference": 0.2, "mean_absolute_difference_as_percent_of_the_mean_size": 14.2, "mean_absolute_difference_in_changes_between_members_as_percent_of_their_mean_size": 0.0}}}]}